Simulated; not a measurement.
{"formula": "Mg2InSbN4", "space_group": "Pmn2_1", "property": "point defect", "of": {"defect": "O on N's site", "site": ["N", "2a", 0, 0.6779, 0.632]}, "method": {"name": "HSE06 supercell at one k-point, with the atoms held where r²SCAN left them after a search in PBEsol, and corrected for its size", "program": "VASP 6.6.1, with our DFT code for the band gap and the permittivities, and pydefect 0.10.1 for the correction", "known_error": "Twenty donors' levels were 0.13 eV from measured ones on average, but the eight deeper than 0.1 eV were 0.3 off and the worst 1.2."}, "notes": ["Only the nearest neighbours are listed, so longer bonds may be left out.", "A shallow level's depth isn't the hybrid's own, since the model takes its mass and permittivity from the study in r²SCAN.", "The remaining notes are on the crystal's structure and ground state.", "The gap in r²SCAN is typically 20 to 30% too narrow, by our tests."], "caution": "Some of these results are doubtful; see the notes after them.", "values": {"host_band_gap_eV": 2.24, "stable_charges": [1, 0], "transition_levels": [{"charges": "+1/0", "above_valence_band_eV": 2.21, "below_conduction_band_eV": 0.03, "kind": "shallow donor"}]}, "structure": {"cell": {"a": 6.831, "b": 5.943, "c": 5.486}, "sites": [["Mg", "4b", 0.2492, 0.167, 0], ["In", "2a", 0, 0.3351, 0.4989], ["Sb", "2a", 0, 0.6701, 0.9952], ["N", "2a", 0, 0.349, 0.1022], ["N", "2a", 0, 0.6779, 0.632], ["N", "4b", 0.2355, 0.8337, 0.1177]], "relaxed_in": "r²SCAN", "starting_structure": "a calculated one from the Alexandria database"}, "ground_state": {"method": "r²SCAN", "program": "our DFT code", "energy_above_hull_meV_per_atom": 7, "magnetic_order": "none"}, "notes_on_the_results": {"notes": ["Charges from +1 to −1 were calculated, in a supercell of 64 atoms whose images lie 10.6 Å apart. There, at one mean-value k-point, away from Γ, VASP relaxed 14 defect structures with PBEsol, and then, with r²SCAN, the best at each charge that the defect held. A relaxation stops, often at its first step in the second functional, once it is predicted to gain under 4 meV more in the first or 8 meV in the second, and that gain is counted. One that runs out of steps may have up to 50 meV left. The size correction (after Kumagai and Oba) uses a static permittivity of 8.4 to 10.4 by axis. Of three sites it is on the one that is lowest at a charge of +1, by 0.08 and 0.08 eV in PBEsol. Its other charges were started only there, and on another site its levels may differ.", "VASP then ran HSE06 on two of the defect's structures and on the perfect cell, with the atoms held. Those are the states that were stable in r²SCAN or might become so, and the hybrid hasn't tested any other charge. The valence-band top is the perfect cell's highest level, moved by r²SCAN's step from its k-point to the true top, and the gap of 2.2 eV is HSE06's by our DFT code. These values leave out spin–orbit coupling, which hardly changes the ground state's gap.", "As the Fermi level rises through the gap, the defect's charge goes from +1 to 0. (+1/0) is shallow: no deeper state of its electron was found, and a hydrogen-like model with a calculated band mass of 0.18 free-electron masses binds it by roughly 0.028 eV. No negative state was found to be stable in the gap.", "Counting from the valence-band top, the study from r²SCAN's energies, in the same gap, has (+1/0) shallow, about 0.028 eV from the conduction-band bottom by a hydrogen-like model.", "At a charge of +1, it has 1 Sb at 2.05 Å, 2 Mg at 2.10 Å and 1 In at 2.26 Å, where N had 1 Sb at 1.99 Å, 2 Mg at 2.08 Å and 1 In at 2.16 Å.", "In HSE06 some of the charge is in a band at a charge of 0, so that state is left out.", "These further numbers aren't settled. A state at a charge of 0 isn't counted, since some of the charge is in a band. If it is counted, then by HSE06's own states, at +1 and 0, (+1/0) lies 0.51 eV inside the conduction band. The energy of so spread an electron depends on the cell. At its one k-point, the perfect crystal's lowest empty level lies 0.96 eV above the conduction-band bottom, and the electron gains up to 0.15 eV by exchange with itself."]}, "run_times": {"this_property": ["Our DFT code, r²SCAN single point (16 atoms, 48 k-points): 11 s on 4 vCPUs (AMD EPYC).", "Our DFT code, HSE06 single point (16 atoms, 54 k-points): 61 s on 16 vCPUs (AMD EPYC).", "Our DFT code, r²SCAN single point with band energies (16 atoms, 108 k-points, bands at 4 k-points): 18 s on 4 vCPUs (AMD EPYC).", "Our DFT code, r²SCAN DFPT Γ-point phonons, permittivity and Born charges with their ground state (16 atoms, 72 k-points, 336-point k-mesh for the density and further k-points of its own for the field's response): 2.9 min on 16 vCPUs (AMD EPYC).", "pydefect, finite-size charge corrections, 14 runs: 2 to 3 s each on 4 vCPUs, summing to 40 s.", "Its runs, timed or not, include those on the perfect crystal, and the semilocal search for the defect's structures."]}}